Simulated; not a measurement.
{"title": "Selective deposition: binding and first reactions of EtSH [ethanethiol] on bare TiN(100)", "notation": "A star marks what is bound to the surface.", "series": [{"series": "Selective deposition: EtSH [ethanethiol] on each surface", "what_changes": "the surface"}, {"series": "Selective deposition: each inhibitor on bare TiN(100)", "what_changes": "the inhibitor"}], "method": {"slab": "The slab was cut from the bulk crystal, with 4 atomic layers. The lowest 2 are held at the bulk's places. For this record DFT relaxed all but the 52 held atoms of the slab's 104 (Ti₅₂N₅₂), in a periodic cell of 10.77 by 10.77 Å at 90° (1.16 nm²) that is 25 Å high.", "dft": "Plane-wave PAW DFT, with a cutoff of 510 eV (around which the plane waves fade out), a 3×3 mesh of k-points centred on Γ, Gaussian smearing of 0.2 eV and a dipole correction. Each gas is one molecule in a box, at the same cutoff. Structures were converged on r²SCAN+rVV10's own forces, to 0.03 eV/Å unless a doubt says otherwise, by our optimiser, in which a learned potential only chooses the next point. Each energy is then a single point with a search for lower electronic states, magnetic ones included. The values in optB88-vdW, rev-vdW-DF2 and RPBE are such single points on r²SCAN+rVV10's structures, and not those methods' own minima or saddles. RPBE has no dispersion term, so can put a state that dispersion binds, as it does a large adsorbed molecule, far too high.", "search_for_poses": "Poses of the whole molecule were proposed by the learned potential PET-MAD-S 1.6.0 and another learned potential, from 240 starts and by brief heating. DFT relaxed 6 of the lowest. The bound state is the lowest that stayed whole, of those and of the reactions' own starts, and a lower one may exist.", "search_for_reactions": "The sorts of reaction were chosen by rule, from the molecule's groups and the face's sites. Each was searched with the potential PET-MAD (PET-MAD-S 1.6, learned from r²SCAN without spin), with D3(BJ) added, from many docked starts at a few sites of each kind and from the lowest poses, by climbing from half-made bonds and by driving them. DFT followed the likeliest paths of the likeliest sorts, going by their tops and by how firmly their products are held. A product is its own path's, and a lower one may lie at another site. A saddle has a negative curvature in DFT, and was followed down on both sides. No barrier was searched for between the gas, the bound state and a path's own start. A lower path, or another reaction altogether, may exist.", "warnings": "The optimiser's points go through the program's interface for dynamics, which can warn of a trajectory's energy whenever the search jumps to an unrelated structure. A real change of electronic state at a given structure shows against its single point, and is then listed as a doubt.", "states": "All of these are r²SCAN+rVV10's, unless a key names another method. An atom's number is its place in the cell, and a bonded neighbour is any atom within about 1.3 times the sum of the covalent radii, which at a saddle can be a mere contact. Energies count from the surface before the step, with any arriving gas far away. An imaginary wavenumber is from DFT's curvature along a direction that the optimiser's model gave, so its size is a lower limit. Atoms' moments are Hirshfeld's. Where a molecule has no bound empty level, its LUMO is a state of its box. A d band's centre is taken from 10 eV below the Fermi level to 5 eV above. The dipole is the whole cell's, and is positive where its positive end is on top. Lists of vibrations hold the other atoms still, and so can give a smaller imaginary one. Positions are those of the molecule and the atoms that hold it, with the vacuum along +z."}, "known_errors": ["This method's transition states missed our check against measurements: r²SCAN+rVV10 put 18 of 19, mostly of small molecules on silicon and metals, lower against the gas than experiments do, and was off by 0.38 eV on average (76% of their mean size, or 3.7 decades in a rate at 250 °C), and rev-vdW-DF2 by 0.30 eV (59%). A second check judged r²SCAN+rVV10's mean errors by pass marks that we fixed beforehand. Its measurements are mostly of small molecules, and its desorptions mostly of weakly bound ones, near 200 K. The 55 free-energy barriers to desorption from metals were 22% off, mostly too high, which passes, but is no better than guessing one value for all (rev-vdW-DF2 was 30% off, mostly too low, and misses). Without Au and Ag r²SCAN+rVV10's error is 32%, which would miss. The 31 on bare oxides and graphite were 18% off, which passes (rev-vdW-DF2 was 29% off, and misses). The 20 prefactors of desorption were 1.5 decades off, mostly too high, which only just passes, but is no better than guessing one value for all. The 16 free-energy barriers to a first reaction on metals were 26% off, mostly too low, which misses (rev-vdW-DF2 was 26% off, mostly too low, and misses). The 14 free-energy barriers to a layer's decomposition on metals were 51% off, mostly too high, which misses, and is no better than guessing one value for all (rev-vdW-DF2 was 50% off, and misses). The worst was four times too high, in a perfect layer that left its fragments no free site, and 3 more layers gave no value. The 10 chances that a precursor reacts at a collision were 4.2 decades off, too high in 8, which misses, and is no better than guessing one value for all (rev-vdW-DF2 was 4.0 decades off, too high in 8, and misses). About half of those references are our estimates from the dose that saturates a face, whereas the calculation is for its best site. The 12 chances that H₂ or CH₄ reacts at a collision with a metal were 1.6 decades off, too high in 12, which passes (rev-vdW-DF2 was 1.0 decades off, too high in 10, and passes). The 43 full layers' densities were 27% off, which misses. On metals the outcome was right for 42 of 43 molecules that react on heating, and 18 of 27 that leave whole, which misses. Another 5 of its slowest cases hadn't ended. No rate was checked for a precursor of Mo, Ru or Hf, on a native oxide, or for any precursor on a layer.", "In r²SCAN+rVV10, 39 bound states moved by 0.02 eV on average (1% of the binding), and by 0.2 eV at most. The tops of 34 fastest reactions moved by 0.11 eV (11% of the barrier): four were lower by 0.1 to 0.5 eV, and three were higher, the worst by 0.8 and 1.2 eV. Once a slower reaction's top fell by 0.5 eV, which made it the fastest. Both searches share their potentials and their rules for sites, so they can miss the same path.", "Outside the rates, energies are electronic ones, extrapolated to no smearing, with no zero-point, thermal or entropy terms and no spin–orbit coupling. They hold for this slab and coverage, and the slab's size wasn't varied for this case.", "The face is one ideal slab, without steps, defects or impurities other than any that its description names, and it carries one such molecule in each cell.", "These are calculated steps on ideal slabs, and no forecast of whether or where a film grows, even where the methods agree. A rule that we built on such steps called 22 of 50 published cases of selective deposition rightly (44%), where always saying “no selectivity” gets 25."], "binding": {"value": {"quantity": "adsorption energy, which is negative where it binds. With its sign turned it's the barrier to desorption, if none lies in the way of adsorption", "eV": {"r²SCAN+rVV10": -0.85, "optB88-vdW": -0.85, "rev-vdW-DF2": -0.76, "RPBE": 0.04}, "agreement": "The slab's 3 methods with dispersion agree on the sign, and span 0.09 eV, or 11% of r²SCAN+rVV10's value. RPBE, without dispersion, has the opposite sign to r²SCAN+rVV10."}, "relaxed_poses_above_the_lowest_in_r²SCAN+rVV10_eV": "0.00, 0.02, 0.02, 0.02, 0.02, 0.02. These are the relaxations' own energies, before any search for a lower magnetic state.", "held_by": "1 bond between its S and the face's Ti", "shortest_distances_Å": {"its S to the face's Ti": 2.68}, "states": {"the surface alone": {"bonded_neighbours_Å": {"Ti79": "N66 2.00, N104 2.12, N101 2.12, N92 2.12, N102 2.12", "Ti83": "N70 2.00, N92 2.12, N96 2.12, N104 2.12, N95 2.12"}, "bader_charges_e": {"Ti79": 1.84, "Ti83": 1.84}, "work_function_eV": 2.79, "d_band_centres_from_the_fermi_level_eV": {"Ti79": 0.6, "Ti83": 0.6}, "dipole_e_Å": -0.14}, "the free molecule": {"bonded_neighbours_Å": {"S107": "H113 1.34, C106 1.82", "H110": "C105 1.09"}, "bader_charges_e": {"S107": 0.0, "H110": 0.0}, "homo_lumo_gap_eV": {"r²SCAN+rVV10": 5.41}}, "the bound molecule": {"bonded_neighbours_Å": {"Ti79": "N66 2.08, N104 2.12, N92 2.13, N101 2.13, N102 2.13, S107 2.68", "Ti83": "N70 2.00, N96 2.11, N95 2.12, N92 2.12, N104 2.13", "S107": "H113 1.35, C106 1.83, Ti79 2.68", "H110": "C105 1.10"}, "bader_charges_e": {"Ti79": 1.85, "Ti83": 1.83, "S107": -0.05, "H110": -0.02, "sum over the atoms from the gas": -0.02}, "work_function_eV": 2.35, "dipole_e_Å": 0.13}}, "vibrations": {"method": "r²SCAN+rVV10, harmonic, with imaginary wavenumbers written as negative", "moving_atoms": "C2H6S", "zero_point_energy_less_the_reactants_eV": 0.03, "wavenumbers_per_cm": [3108, 3099, 3065, 3034, 2993, 2624, 1495, 1464, 1458, 1392, 1286, 1261, 1101, 1041, 989, 844, 776, 654, 412, 302, 241, 164, 145, 89, 57, 50, 32]}, "positions_Å": "N66 9.11 8.29 10.24; N70 11.60 6.63 10.24; Ti79 9.11 8.28 12.31; Ti83 11.61 6.62 12.23; N92 11.20 8.70 12.39; N95 12.01 4.55 12.39; N96 13.67 7.04 12.40; N101 7.03 7.87 12.39; N102 8.70 10.37 12.39; N104 9.53 6.20 12.39; C105 11.18 6.74 15.69; C106 10.73 8.18 15.64; S107 9.02 8.26 14.99; H108 12.24 6.69 15.98; H109 10.60 6.16 16.41; H110 11.07 6.24 14.72; H111 10.73 8.63 16.63; H112 11.36 8.77 14.97; H113 8.83 9.58 15.16"}, "reactions": [{"sort": "scission of its S–H bond on the face's metal atoms", "equation": "EtSH → SEt* + H*, by S–H scission, on the face's metal atoms", "reacting_bonds": {"where_the_path's_search_began": "with the molecule's H brought to a Ti atom bonded to five N, and its S to a Ti atom bonded to five N", "bonds_to_break": ["S107–H113"], "pairs_that_the_search_drew_together": ["H113–Ti83", "S107–Ti79"]}, "outcome": "One saddle was found on the path.", "doubts": ["Some of these results are doubtful; see the notes after them."], "values": [{"quantity": "barrier, from the bound molecule to the highest saddle", "eV": {"r²SCAN+rVV10": 0.6, "optB88-vdW": 0.64, "rev-vdW-DF2": 0.65, "RPBE": 0.68}, "agreement": "The slab's 3 methods with dispersion span 0.05 eV, or 8% of r²SCAN+rVV10's value."}, {"quantity": "energy of the highest saddle, from the reactants apart", "eV": {"r²SCAN+rVV10": -0.25, "optB88-vdW": -0.2, "rev-vdW-DF2": -0.11, "RPBE": 0.73}, "agreement": "The slab's 3 methods with dispersion agree on the sign, and span 0.14 eV, or 56% of r²SCAN+rVV10's value. RPBE, without dispersion, has the opposite sign to r²SCAN+rVV10."}, {"quantity": "reaction energy with all the products on the surface, from the reactants apart", "eV": {"r²SCAN+rVV10": -1.27, "optB88-vdW": -1.13, "rev-vdW-DF2": -0.95, "RPBE": -0.14}, "agreement": "The slab's 3 methods with dispersion agree on the sign, and span 0.32 eV, or 25% of r²SCAN+rVV10's value. RPBE, without dispersion, has the same sign as r²SCAN+rVV10."}], "notes": ["optB88-vdW's values are less sure, since the program warned of the path's start (density in vacuum).", "rev-vdW-DF2's values are less sure, since the program warned of the path's start (density in vacuum).", "RPBE's values are less sure, since the program warned of the path's start and the saddle (density in vacuum)."], "states": [{"state": "the path's start", "is": "a minimum", "energy_eV": -0.83, "lengths_Å": {"S107–H113": 1.35, "H113–Ti83": 3.53, "S107–Ti79": 2.66}, "bonded_neighbours_Å": {"Ti79": "N66 2.08, N101 2.12, N102 2.13, N104 2.13, N92 2.13, S107 2.66", "Ti83": "N70 1.99, N96 2.11, N95 2.11, N104 2.12, N92 2.12", "S107": "H113 1.35, C106 1.83, Ti79 2.66", "H113": "S107 1.35"}, "bader_charges_e": {"Ti79": 1.84, "Ti83": 1.83, "S107": -0.04, "H113": -0.04, "sum over the atoms from the gas": -0.01}, "work_function_eV": 2.37, "dipole_e_Å": 0.13}, {"state": "the saddle", "is": "a saddle", "energy_eV": -0.25, "lengths_Å": {"S107–H113": 1.77, "H113–Ti83": 2.04, "S107–Ti79": 2.49}, "imaginary_wavenumber_per_cm": 1003, "bonded_neighbours_Å": {"Ti79": "N101 2.11, N102 2.11, N66 2.13, N92 2.15, N104 2.15, S107 2.49", "Ti83": "H113 2.04, N96 2.09, N70 2.09, N95 2.10, N92 2.15, N104 2.16", "S107": "C106 1.81, Ti79 2.49", "H113": "Ti83 2.04"}, "bader_charges_e": {"Ti79": 1.89, "Ti83": 1.84, "S107": -0.32, "H113": -0.21, "sum over the atoms from the gas": -0.55}, "moments_muB": {"cell": 0.55, "Ti79": -0.01, "Ti83": 0.23, "S107": 0.24, "H113": 0.13}, "work_function_eV": 3.19, "dipole_e_Å": -0.4}, {"state": "the path's end", "is": "a minimum", "energy_eV": -1.27, "lengths_Å": {"S107–H113": 4.57, "H113–Ti83": 1.75, "S107–Ti79": 2.64}, "bonded_neighbours_Å": {"Ti79": "N66 2.11, N104 2.13, N101 2.13, N92 2.13, N102 2.14, S107 2.64", "Ti83": "H113 1.75, N92 2.11, N104 2.12, N96 2.14, N95 2.15, N70 2.24", "S107": "C106 1.82, Ti89 2.62, Ti79 2.64", "H113": "Ti83 1.75"}, "bader_charges_e": {"Ti79": 1.89, "Ti83": 1.91, "S107": -0.55, "H113": -0.52, "sum over the atoms from the gas": -1.1}, "work_function_eV": 3.57, "dipole_e_Å": -0.66, "other_bonds_since_the_reactants": "Ti89–S107 formed"}], "vibrations_at_its_top": {"method": "r²SCAN+rVV10, harmonic, with imaginary wavenumbers written as negative", "moving_atoms": "C2H6STi2", "zero_point_energy_less_the_reactants_eV": -0.13, "wavenumbers_per_cm": [3108, 3091, 3017, 2998, 2943, 1492, 1481, 1452, 1394, 1261, 1246, 1068, 1026, 985, 806, 773, 675, 665, 366, 305, 270, 264, 257, 251, 233, 223, 176, 136, 125, 92, 52, 31, -1004]}, "positions_Å": {"the saddle": "N66 9.11 8.28 10.25; N70 11.60 6.63 10.27; Ti79 9.10 8.30 12.38; Ti83 11.62 6.61 12.36; N92 11.20 8.72 12.31; N95 12.02 4.55 12.39; N96 13.67 7.04 12.39; N101 7.03 7.86 12.37; N102 8.70 10.37 12.38; N104 9.51 6.19 12.33; C105 10.74 9.45 16.82; C106 10.53 9.39 15.32; S107 9.52 7.97 14.81; H108 11.36 10.31 17.08; H109 9.79 9.54 17.35; H110 11.25 8.55 17.17; H111 10.03 10.30 14.96; H112 11.49 9.30 14.80; H113 10.92 7.06 14.22", "the path's end": "N66 9.11 8.29 10.28; N70 11.59 6.63 10.24; Ti79 9.08 8.30 12.38; Ti83 11.58 6.64 12.48; Ti89 6.66 9.92 12.38; N92 11.17 8.72 12.39; N95 12.01 4.55 12.36; N96 13.67 7.04 12.36; N101 7.01 7.82 12.26; N102 8.74 10.41 12.26; N104 9.51 6.22 12.38; C105 7.73 11.43 15.93; C106 8.65 10.31 15.45; S107 7.76 8.99 14.56; H108 8.30 12.19 16.48; H109 7.23 11.91 15.08; H110 6.95 11.03 16.58; H111 9.42 10.72 14.78; H112 9.17 9.85 16.29; H113 11.64 6.60 14.23"}, "notes_on_the_results": {"doubts": ["The program warned of the electronic state or energy of the path's start (density in vacuum).", "The single point of the saddle has a force of 0.24 eV/Å, where the run that made its structure had 0.02. That run had no spin, and the single point has moments."]}}, {"sort": "scission of its S–H bond at the face's N", "equation": "EtSH → SEt* + H*, by S–H scission, with the H going to the face's N", "reacting_bonds": {"where_the_path's_search_began": "with the molecule's H brought to an N atom bonded to five Ti, and its S to a Ti atom bonded to five N", "bonds_to_form": ["H113–N100"], "bonds_to_break": ["S107–H113"], "pairs_that_the_search_drew_together": ["S107–Ti90"]}, "outcome": "One saddle was found on the path.", "values": [{"quantity": "barrier, from the bound molecule to the highest saddle", "eV": {"r²SCAN+rVV10": 0.28, "optB88-vdW": 0.35, "rev-vdW-DF2": 0.31, "RPBE": 0.32}, "agreement": "The slab's 3 methods with dispersion span 0.07 eV, or 25% of r²SCAN+rVV10's value."}, {"quantity": "energy of the highest saddle, from the reactants apart", "eV": {"r²SCAN+rVV10": -0.57, "optB88-vdW": -0.49, "rev-vdW-DF2": -0.44, "RPBE": 0.37}, "agreement": "The slab's 3 methods with dispersion agree on the sign, and span 0.13 eV, or 23% of r²SCAN+rVV10's value. RPBE, without dispersion, has the opposite sign to r²SCAN+rVV10."}, {"quantity": "reaction energy with all the products on the surface, from the reactants apart", "eV": {"r²SCAN+rVV10": -0.89, "optB88-vdW": -0.78, "rev-vdW-DF2": -0.7, "RPBE": 0.13}, "agreement": "The slab's 3 methods with dispersion agree on the sign, and span 0.19 eV, or 21% of r²SCAN+rVV10's value. RPBE, without dispersion, has the opposite sign to r²SCAN+rVV10."}], "states": [{"state": "the saddle", "is": "a saddle", "energy_eV": -0.57, "lengths_Å": {"H113–N100": 1.44, "S107–H113": 1.55, "S107–Ti90": 2.65}, "angles_deg": {"S107–H113–N100": 161}, "imaginary_wavenumber_per_cm": 794, "bonded_neighbours_Å": {"Ti90": "N98 2.05, N77 2.08, N99 2.11, N103 2.14, N100 2.22, S107 2.65", "N100": "Ti88 2.13, Ti87 2.16, Ti91 2.17, Ti65 2.18, Ti90 2.22", "S107": "H113 1.55, C106 1.83, Ti90 2.65", "H113": "S107 1.55"}, "bader_charges_e": {"Ti90": 1.86, "N100": -1.74, "S107": -0.42, "H113": 0.27, "sum over the atoms from the gas": -0.16}, "work_function_eV": 2.92, "dipole_e_Å": -0.23}, {"state": "the path's end", "is": "a minimum", "energy_eV": -0.89, "lengths_Å": {"H113–N100": 1.05, "S107–H113": 2.27, "S107–Ti90": 2.48}, "bonded_neighbours_Å": {"Ti90": "N98 2.00, N99 2.12, N103 2.13, N77 2.14, N100 2.32, S107 2.48", "N100": "H113 1.05, Ti88 2.16, Ti87 2.21, Ti91 2.22, Ti65 2.23, Ti90 2.32", "S107": "C106 1.83, Ti90 2.48", "H113": "N100 1.05"}, "bader_charges_e": {"Ti90": 1.89, "N100": -1.73, "S107": -0.6, "H113": 0.39, "sum over the atoms from the gas": -0.25}, "work_function_eV": 3.26, "dipole_e_Å": -0.46}]}, {"sort": "scission of its C–S bond", "equation": "EtSH → SH* + C₂H₅*", "reacting_bonds": {"where_the_path's_search_began": "with the molecule's C brought to a Ti atom bonded to five N, and its S to a Ti atom bonded to five N", "bonds_to_break": ["C106–S107"], "pairs_that_the_search_drew_together": ["C106–Ti91", "S107–Ti79"]}, "outcome": "One saddle was found on the path. Another proposed path has a saddle 0.23 eV lower in r²SCAN+rVV10, but was passed over, as its product was poorer or its other stages higher or not found.", "values": [{"quantity": "barrier, from the bound molecule to the highest saddle", "eV": {"r²SCAN+rVV10": 0.93, "optB88-vdW": 0.96, "rev-vdW-DF2": 1.03, "RPBE": 1.04}, "agreement": "The slab's 3 methods with dispersion span 0.10 eV, or 11% of r²SCAN+rVV10's value."}, {"quantity": "energy of the highest saddle, from the reactants apart", "eV": {"r²SCAN+rVV10": 0.08, "optB88-vdW": 0.11, "rev-vdW-DF2": 0.28, "RPBE": 1.08}, "agreement": "The slab's 3 methods with dispersion agree on the sign, and span 0.20 eV, about a value near zero. RPBE, without dispersion, has the same sign as r²SCAN+rVV10."}, {"quantity": "reaction energy with all the products on the surface, from the reactants apart", "eV": {"r²SCAN+rVV10": -1.5, "optB88-vdW": -1.29, "rev-vdW-DF2": -1.07, "RPBE": -0.23}, "agreement": "The slab's 3 methods with dispersion agree on the sign, and span 0.43 eV, or 29% of r²SCAN+rVV10's value. RPBE, without dispersion, has the same sign as r²SCAN+rVV10."}], "states": [{"state": "the saddle", "is": "a saddle", "energy_eV": 0.08, "lengths_Å": {"C106–S107": 2.51, "C106–Ti91": 3.26, "S107–Ti79": 2.49}, "imaginary_wavenumber_per_cm": 281, "bonded_neighbours_Å": {"Ti79": "N92 2.12, N104 2.13, N101 2.13, N102 2.13, N66 2.16, S107 2.49", "Ti91": "N78 2.01, N104 2.11, N103 2.12, N101 2.12, N100 2.12", "C106": "H112 1.08, H111 1.09, C105 1.49", "S107": "H113 1.34, Ti79 2.49"}, "bader_charges_e": {"Ti79": 1.9, "Ti91": 1.84, "C106": -0.02, "S107": -0.39, "sum over the atoms from the gas": -0.51}, "moments_muB": {"cell": 0.85, "Ti79": 0.08, "Ti91": 0.01, "C106": 0.43, "S107": 0.1}, "work_function_eV": 3.19, "dipole_e_Å": -0.41}, {"state": "the path's end", "is": "a minimum", "energy_eV": -1.5, "lengths_Å": {"C106–S107": 3.77, "C106–Ti91": 2.15, "S107–Ti79": 2.45}, "bonded_neighbours_Å": {"Ti79": "N104 2.12, N102 2.13, N101 2.13, N92 2.14, N66 2.18, S107 2.45", "Ti91": "N101 2.11, N104 2.13, N100 2.13, N103 2.14, N78 2.27, C106 2.15", "C106": "H112 1.10, H111 1.10, C105 1.52, Ti91 2.15", "S107": "H113 1.35, Ti79 2.45"}, "bader_charges_e": {"Ti79": 1.92, "Ti91": 1.95, "C106": -0.35, "S107": -0.55, "sum over the atoms from the gas": -1.12}, "work_function_eV": 3.79, "dipole_e_Å": -0.8}]}], "other_sorts_that_were_searched": [{"sort": "scission of one of its C–H bonds on the face's metal atoms", "equation": "EtSH → C₂H₅S* + H*, by C–H scission, on the face's metal atoms", "outcome": "The potential ranked it behind those above, so DFT didn't follow it."}, {"sort": "scission of one of its C–H bonds at the face's N", "equation": "EtSH → C₂H₅S* + H*, by C–H scission, with the H going to the face's N", "outcome": "The potential ranked it behind those above, so DFT didn't follow it."}], "rates": {"about": "Rates are by transition-state theory, from each named method's energies on r²SCAN+rVV10's structures, with a value for each temperature. The spread is the range of the methods' logarithms. rev-vdW-DF2 and optB88-vdW are close kin, so their agreement shows little. Gases are ideal, with their translation, rigid rotation, symmetry number and spin. Calculated vibrations are r²SCAN+rVV10's harmonic ones, of the whole molecule and of the surface's light atoms that it engages. A small imaginary one counts as real, and any under 50 cm⁻¹ is raised to that. Estimated vibrations come from a rule of ours, which turns a gas's rigid motions into soft vibrations and is fitted to calculated ones, so their prefactors are only typical ones. On 919 calculated states, most of them outside that fit, it misses the free energy's thermal part by 12% on average (about 13-fold in a rate at 280 °C), and by far more with bulky ligands, so it's shifted to match a like calculated state where there is one. Every site is taken to cover 0.2 nm², to match the calculated one, to ignore its neighbours and to trap each molecule that strikes it while it's empty. Desorption follows from that by detailed balance. “At once” marks a constant over kT/h, about 10¹³ s⁻¹, where this theory fails and no spread is given. A reaction's rate is how fast an unreacted site is converted for good, if that were its only reaction. A product can fall back until its by-product leaves, or until a further step uses it up, which is assumed to take a second. Only the time that a site spends unreacted is counted, so a rate can exceed that step's. An H atom that splits off an arriving molecule on a metal is assumed not to return. The rate includes the wait for a molecule, so it can't exceed the collisions, and methods that all reach that limit may still differ on the barrier. Tunnelling, other conformers and a weakly bound molecule's free gliding are left out, so the spread isn't the whole error. These are single steps on an ideal face, and not rates of growth.", "celsius": [150, 250, 350, 450], "gas_pressure_Pa": 10, "log10_collisions_with_a_site_per_second": [4.5, 4.5, 4.4, 4.4], "the_whole_molecule": {"vibrations": "calculated", "entropy_of_adsorption_J_per_mol_K_at_250_C_and_1_bar": -157, "desorption": {"log10_prefactor_per_second_at_250_C": 16.4, "arrhenius_activation_energy_eV_at_250_C": {"r²SCAN+rVV10": 0.75, "rev-vdW-DF2": 0.65, "optB88-vdW": 0.74}, "log10_rate_constant_per_second": {"r²SCAN+rVV10": [7.5, 9.3, 10.4, 11.2], "rev-vdW-DF2": [8.7, 10.2, 11.2, 11.9], "optB88-vdW": [7.6, 9.3, 10.4, 11.2], "spread": [1.2, 0.9, 0.8, 0.7]}}, "log10_share_of_sites_taken_if_it_did_not_react": {"r²SCAN+rVV10": [-3.0, -4.8, -6.0, -6.8], "rev-vdW-DF2": [-4.1, -5.7, -6.7, -7.5], "optB88-vdW": [-3.1, -4.8, -6.0, -6.8], "spread": [1.1, 0.9, 0.7, 0.7]}}, "reactions": [{"equation": "EtSH → SEt* + H*, by S–H scission, on the face's metal atoms", "note": "By r²SCAN+rVV10 at 150 °C its H could return within a second, so its rate holds only if that H is carried off.", "vibrations": "calculated", "over_its_transition_state_from_the_bound_molecule": {"log10_prefactor_per_second_at_250_C": 13.0, "arrhenius_activation_energy_eV_at_250_C": {"r²SCAN+rVV10": 0.48, "rev-vdW-DF2": 0.52, "optB88-vdW": 0.52}, "log10_rate_constant_per_second": {"r²SCAN+rVV10": [7.3, 8.4, 9.1, 9.7], "rev-vdW-DF2": [6.8, 8.0, 8.8, 9.4], "optB88-vdW": [6.8, 8.0, 8.8, 9.4], "spread": [0.5, 0.4, 0.3, 0.3]}}, "log10_reverse_rate_constant_per_second": {"r²SCAN+rVV10": [1.7, 4.0, 5.5, 6.6], "rev-vdW-DF2": [4.0, 5.8, 7.1, 8.0], "optB88-vdW": [2.9, 4.9, 6.3, 7.3], "spread": [2.3, 1.8, 1.6, 1.4]}, "log10_chance_that_a_colliding_molecule_reacts_before_it_leaves": {"r²SCAN+rVV10": [-0.4, -0.9, -1.3, -1.5], "rev-vdW-DF2": [-1.9, -2.2, -2.4, -2.5], "optB88-vdW": [-0.8, -1.3, -1.6, -1.8], "spread": [1.5, 1.3, 1.1, 1.0]}}, {"equation": "EtSH → SEt* + H*, by S–H scission, with the H going to the face's N", "note": "By r²SCAN+rVV10 at 150 °C its product mostly falls back, so its rate rests on the assumed further step, and would be higher if that is quicker.", "vibrations": "calculated and estimated", "over_its_transition_state_from_the_bound_molecule": {"log10_prefactor_per_second_at_250_C": 13.0, "log10_rate_constant_per_second": {"r²SCAN+rVV10": [11.2, 11.5, 11.7, 11.9], "rev-vdW-DF2": [10.8, 11.2, 11.5, 11.7], "optB88-vdW": [10.3, 10.8, 11.2, 11.4], "spread": [0.9, 0.7, 0.5, 0.5]}}}, {"equation": "EtSH → SH* + C₂H₅*", "note": "By r²SCAN+rVV10 at 350 °C its product mostly falls back, so its rate rests on the assumed further step, and would be higher if that is quicker, as when its parts move apart on the metal or one of them desorbs.", "vibrations": "calculated and estimated", "over_its_transition_state_from_the_bound_molecule": {"log10_prefactor_per_second_at_250_C": 13.0, "log10_rate_constant_per_second": {"r²SCAN+rVV10": [2.8, 4.7, 6.1, 7.0], "rev-vdW-DF2": [1.5, 3.7, 5.2, 6.3], "optB88-vdW": [2.5, 4.5, 5.8, 6.8], "spread": [1.3, 1.0, 0.9, 0.7]}}}]}, "run_times": ["placing of the adsorbate's starts, by geometry alone: 4 s on 4 vCPUs (Intel Xeon).", "relaxations with a learned potential, and not DFT, 2 runs (113 atoms): 3 to 36 s each on one shared H100.", "anneals by molecular dynamics, and relaxations with a learned potential, and not DFT, 4 runs (113 atoms): 16 to 64 s each on one shared H100.", "search for poses with the learned potential PET-MAD-S 1.6.0 and D3 (113 atoms): 1,085 s on 16 vCPUs (AMD EPYC).", "r²SCAN+rVV10 relaxation, with the learned potential PET-MAD choosing the steps, 8 runs (104 to 113 atoms): 114 to 454 s each on 16 vCPUs (AMD EPYC, Intel Xeon).", "r²SCAN+rVV10 single point, with a search for lower electronic states, 12 runs (104 to 113 atoms): 691 to 1,894 s each on 16 vCPUs (AMD EPYC, Intel Xeon).", "r²SCAN+rVV10 relaxation of a molecule in the DFT code, with the learned potential PET-MAD choosing the steps (9 atoms): 22 s on 8 vCPUs (AMD EPYC).", "r²SCAN+rVV10 single point of a molecule in the DFT code, with a search for lower electronic states (9 atoms): 23 s on 8 vCPUs (AMD EPYC).", "search for the step's paths with the learned potential PET-MAD and D3(BJ), 5 runs (113 atoms): 895 to 4,401 s each on 16 vCPUs (AMD EPYC, Intel Xeon).", "r²SCAN+rVV10 search for saddles and their ends in the DFT code, with the learned potential PET-MAD choosing the steps, 3 runs (113 atoms): 1,702 to 5,281 s each on 16 vCPUs (AMD EPYC).", "rev-vdW-DF2 single point of a molecule in the DFT code, with a search for lower electronic states (9 atoms): 14 s on 8 vCPUs (AMD EPYC).", "optB88-vdW single point of a molecule in the DFT code, with a search for lower electronic states (9 atoms): 15 s on 8 vCPUs (AMD EPYC).", "RPBE single point of a molecule in the DFT code, with a search for lower electronic states (9 atoms): 9 s on 8 vCPUs (AMD EPYC).", "rev-vdW-DF2 single point, with a search for lower electronic states, 2 runs (104 to 113 atoms): 510 to 1,177 s each on 16 vCPUs (AMD EPYC, Intel Xeon).", "optB88-vdW single point, with a search for lower electronic states, 2 runs (104 to 113 atoms): 279 to 532 s each on 16 vCPUs (AMD EPYC).", "RPBE single point, with a search for lower electronic states, 2 runs (104 to 113 atoms): 505 to 1,377 s each on 16 vCPUs (AMD EPYC, Intel Xeon).", "rev-vdW-DF2 single points on 3 structures in the DFT code, with a search for lower electronic states (113 atoms): 1,567 s on 16 vCPUs (AMD EPYC).", "optB88-vdW single points on 3 structures in the DFT code, with a search for lower electronic states (113 atoms): 1,272 s on 16 vCPUs (AMD EPYC).", "RPBE single points on 3 structures in the DFT code, with a search for lower electronic states (113 atoms): 1,240 s on 16 vCPUs (AMD EPYC).", "rev-vdW-DF2 single points on 3 structures in the DFT code, with a search for lower electronic states, 2 runs (113 atoms): 817 to 1,048 s each on 32 vCPUs (AMD EPYC, Intel Xeon).", "optB88-vdW single points on 3 structures in the DFT code, with a search for lower electronic states, 2 runs (113 atoms): 707 to 931 s each on 32 vCPUs (AMD EPYC).", "RPBE single points on 3 structures in the DFT code, with a search for lower electronic states, 2 runs (113 atoms): 906 to 1,936 s each on 32 vCPUs (AMD EPYC, Intel Xeon).", "r²SCAN+rVV10 search for saddles and their ends in the DFT code, with the learned potential PET-MAD choosing the steps (113 atoms): 11,958 s on 32 vCPUs (AMD EPYC).", "r²SCAN+rVV10 single point, with a search for lower electronic states, 3 runs (113 atoms): 291 to 494 s each on 32 vCPUs (AMD EPYC, Intel Xeon).", "r²SCAN+rVV10 force constants by finite differences in the DFT code, 4 runs (104 to 113 atoms): 715 to 8,786 s each on 16 vCPUs (AMD EPYC, Intel Xeon).", "r²SCAN+rVV10 force constants by finite differences in the DFT code (9 atoms): 149 s on 8 vCPUs (AMD EPYC)."]}